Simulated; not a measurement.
{"formula": "CdSb", "space_group": "Pbca", "property": "an insulator's gap by GW with its levels iterated, and r²SCAN's screening held", "method": {"name": "evGW₀, starting from the crystal as relaxed in r²SCAN+rVV10", "program": "VASP 6.6.1; our DFT code", "as_run": ["evGW₀, by VASP on top of our DFT code's G₀W₀, on the structure that r²SCAN+rVV10 relaxed in our DFT code, without spin–orbit coupling or phonons. The levels in G are iterated, while the orbitals and the screening stay r²SCAN's."], "by_quantity": ["band gap, least direct gap: evGW₀"], "in_general": "The quasiparticle levels are put back into the Green's function until they reproduce themselves, while the orbitals and the screening stay r²SCAN's. That suits s and p semiconductors, and fails where r²SCAN's bands are poor. Spin–orbit coupling and phonons are left out. On nine simple solids it missed measured gaps, with phonons' effect removed, by 0.1 eV on average and 0.4 at worst. Our DFT code calculates the first step and VASP the further cycles. Our own scripts extrapolate the first step in plane waves and k-points, add the cycles' change, and interpolate onto denser bands."}, "notes": ["evGW₀, by VASP on top of our DFT code's G₀W₀, on the structure that r²SCAN+rVV10 relaxed in our DFT code, without spin–orbit coupling or phonons. The levels in G are iterated, while the orbitals and the screening stay r²SCAN's.", "Spin–orbit coupling on Sb can narrow the gap by tenths of an eV or more where its p or d states form a band edge, above all a degenerate one."], "values": {"band_gap_by_evGW₀_in_eV": 0.51, "least_direct_gap_by_evGW₀_in_eV": 0.76}, "structure": {"cell": {"a": 6.495, "b": 8.283, "c": 8.573}, "sites": [["Cd", "8c", 0.0457, 0.1207, 0.1334], ["Sb", "8c", 0.1398, 0.574, 0.8966]], "relaxed_in": "r²SCAN+rVV10", "starting_structure": "a measured one from the Crystallography Open Database"}, "notes_on_the_results": {"notes": ["Band gap by evGW₀: 0.51 eV, indirect, from a point near k = (0.43, 0, 0) to a point near k = (0.28, 0.23, 0.13). At their nearest, the two edges' k-points lie 0.25 Å⁻¹ apart. The least direct gap is 0.76 eV, at a point near k = (0.47, 0, 0). Here k is in the reciprocal axes of the conventional cell.", "Between the two edge states r²SCAN gives a gap of 0.35 eV, one step of GW from it gives 0.48 and evGW₀ gives 0.51.", "One step keeps only the share Z of the correction, 0.76 at the top and 0.77 at the bottom, and iterating the levels restores part of the rest.", "Convergence: the first step is our DFT code's, extrapolated in its k-mesh and basis, with a remainder that is fitted to higher cutoffs in small cells. What the cycles add to it is VASP's, on 4 k-points with the screening cut off at 100 eV. The numerical error is about ±0.09 eV, its largest part from the first step's extrapolations."], "on_the_method": {"caveats": ["The numerical error is about ±0.09 eV, its largest part from the first step's extrapolations."], "uncertainty_of_the_calculation": {"band gap": "0.09 eV"}}}, "run_times": {"this_calculation": ["Our DFT code, G₀W₀@r²SCAN quasiparticle energies with their ground state, 3 runs (16 atoms): from 3.9 min (8 k-points, 1,187 bands, 100 eV screening cutoff) to 27 min (16 k-points, 1,187 bands, 100 eV screening cutoff) on 16 vCPUs, summing to 46 min.", "Our DFT code, G₀W₀@r²SCAN quasiparticle energies with their ground state, 2 runs (16 atoms, 2 k-points): 2.2 min (1,187 bands, 100 eV screening cutoff) and 4.7 min (1,291 bands, 105 eV screening cutoff) on 4 vCPUs (Intel Xeon).", "Our DFT code, G₀W₀@r²SCAN quasiparticle energies with their ground state (16 atoms, 2 k-points, 4,555 bands, 260 eV screening cutoff): 15 min on 60 vCPUs (Intel Xeon).", "Our DFT code, r²SCAN+rVV10 single point with band energies (16 atoms, 54 k-points, bands at 2 k-points): 39 s on 4 vCPUs (AMD EPYC)."]}}